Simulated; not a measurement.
{"subject": "A step of wet etching: the Si–Si bond of Si(OH)₃–SiH₂F, attacked in water by HF, with 3 further water molecules", "context": "The cluster is a free molecule that stands for one site of silicon, with no lattice to hold it. The etchant is met in dilute HF. Clusters and etchants are crossed systematically, so this needn't be a workable etch, and one step's rate isn't a film's etch rate.", "cluster_smiles": "O[Si:1](O)(O)[SiH2:2]F", "etchant_smiles": "[FH:3]", "numbered_atoms": "1 is the centre, 2 leaves it, and 3 or an atom like it attacks. Protons on N, O, S and halogens are free to move, so the names are of the starting forms.", "total_charge": 0, "method": {"search": "A learned potential (OrbMol-v2), with a correction for the solvent that we fitted to DFT, searched at random for the complexes, intermediates and saddles, with protons passing directly or by way of the other molecules. It kept only paths on which the named etchant breaks the named bond, though a water may bind the centre too, and which leave the cluster's other bonds whole. So an attack by another of the molecules, on another bond or on a capping group may be faster. Most of that search ran on a quicker network that we taught to copy the potential, which then refined the lowest. All structures are closed shells, so no path by way of radicals, or of the solid's own electrons and holes, was searched.", "structures_and_vibrations": "B3LYP-D4 in PySCF, in a C-PCM continuum of water with SMD's radii (but at least 2 Å for metals), then converged the lowest candidates, followed each saddle downhill to both its ends by relaxations in short steps, and gave the vibrations, by differences of its forces. Its basis is def2-SVP on H to F, and def2-TZVP on heavier atoms without the main groups' f functions, with diffuse functions on N, chalcogens and halogens. Every structure, vibration and energy here is from DFT or beyond. ", "energies": "Final energies are single points by PySCF, in the def2-TZVPD basis with density fitting, in SMD's continuum of water at 25 °C, with SMD18's radii for Br and I and at least 2 Å for each metal. Elements past Kr have def2's scalar-relativistic core potentials, and there is no other relativity, no spin–orbit coupling and no counterpoise correction. The second continuum is C-PCM, with 1.2 times the van der Waals radii (1.32 Å for H, and at least 2.4 Å for metals) and no surface tensions. The values in a vacuum are on the same structures. There most ions with two or more negative charges don't bind their last electrons, which only the basis holds in. CCSD(T) is a composite estimate of its basis limit in a vacuum, with ωB97M-V's solvation energy added: Hartree–Fock in quadruple zeta, MP2's correlation extrapolated from triple and quadruple zeta (both by PySCF), and Psi4's DLPNO-CCSD(T) less its local MP2 in triple zeta, with its normal cut-offs, but for a tight one on pairs and looser ones on triples. The bases are jun-cc-pV(n+d)Z for H, B to F and Al to Cl, cc-pwCVnZ for the d block, and aug-cc-pwCVnZ less its highest diffuse shell for the heavier p block, with core potentials from Cu on. The d block's outer cores and the heavier p block's d shells are correlated, and other cores are frozen. On 14 small reactions of ours, the local approximation was 0.014 eV (0.6% of their mean size) from canonical CCSD(T) on average, and at most 0.04 eV (3%), and bound every complex a little too weakly.", "charges_and_bond_orders": "Charges, Wiberg's bond orders (both in intrinsic atomic orbitals) and frontier levels are ωB97M-V's in SMD. Atoms are numbered by their lines in that point's own structure, and angles are in degrees.", "free_energies": "A free energy adds to each method's energy the zero-point and thermal terms of a rigid rotor and harmonic oscillator, with Grimme's free-rotor entropy for soft modes, at 1 mol/L. Each state is the lowest arrangement that was found for it, with no symmetry number or entropy of conformers, so values are for one bond. Changes of conformer and of hydrogen bonds, the moves of protons away from an intermediate's centre or within the reactants' and products' complexes, and a metal's uptake of water are all taken to be fast.", "barriers_and_rates": "The barrier is the largest rise in free energy along the path, from the separate reactants, their complex, or any intermediate that is reached before that rise's top. B3LYP-D4, with estimated thermal terms, judges which minima off the path are so reached. But where such a minimum seemed deep enough to raise the barrier, and its way in lay within about 30 kJ/mol of that top, ωB97M-V at 25 °C settles it for all methods. Every method's barrier is along the path that is lowest by ωB97M-V, which needn't be its own lowest. Rates are Eyring's, with no tunnelling or recrossing. The continuum is that of pure water at 25 °C at every temperature, which is a rough stand-in for a hot or concentrated bath, and its own entropy is counted in the energy. Bringing molecules together costs a gas's entropy here, so a barrier from the separate reactants probably grows too fast with temperature, by roughly 15 kJ/mol in 100 K, and these rates give no reliable activation energy."}, "known_errors": "These calculations missed their check against measurements, in every method. On 31 measured rates of molecules in water, ωB97M-V's barriers are 13 kJ/mol (17%) off on average, which is over a hundredfold in rate. It orders 49 of 53 clearly different pairs of molecules' rates rightly, but its differences are about as far off as the measured ones are large. Against 19 etch rates of Si, Ge and their compounds, each taken as one site's barrier, it's 27 kJ/mol (30%) off, and orders only 16 of 21 clear pairs rightly, so it doesn't predict selectivities. Its 22 activation energies are 30 kJ/mol (51%) too low on average. No molecule tested an oxidation, fluoride's attack on Si, or any bond of Si or Ge but Si–O, and nothing tested HfO₂, ZrO₂, a low-k film or any III–V compound but AlN. For Si–Si and Si–H bonds, ωB97M-V's barriers are 4 kJ/mol (5%) off on average against five etch rates of silicon, in baths with no oxidant. In our own tests, three new searches in place of the one, with an earlier and less thorough way of following them up, moved 102 barriers by 4 kJ/mol (6%) on average, 13 of them by over 10, and by at most 26. Converging and vibrating the structures again in a triple-zeta basis on every atom moved 21 smaller cases' barriers by 1.2 kJ/mol (1.4%) on average, and by at most 4. The forces leave out the grid's response. Adding it, on a finer grid, moved 34 structures' free energies by 0.3 kJ/mol on average (0.4% of a typical barrier), and by at most 3.", "separate_reactants": {"about": "The zero of every level is the cluster alone at 1 mol/L, and the etchant together with its waters at 1 mol/L, each in the continuum.", "cluster": {"centre": "Si2", "centre's_charge": 1.54, "centre's_neighbours": [{"atoms": "Si2–Si5", "group": "SiH₂(F), which leaves", "length_ang": 2.346, "bond_order": 0.87, "charge": 0.83}, {"atoms": "Si2–O1", "group": "OH", "length_ang": 1.644, "bond_order": 0.74, "charge": -0.91, "hydrogen_bonds_accepted": 0, "angle_from_the_leaving_atom": 114}, {"atoms": "Si2–O3", "group": "OH", "length_ang": 1.644, "bond_order": 0.74, "charge": -0.91, "hydrogen_bonds_accepted": 0, "angle_from_the_leaving_atom": 113}, {"atoms": "Si2–O4", "group": "OH", "length_ang": 1.642, "bond_order": 0.76, "charge": -0.91, "hydrogen_bonds_accepted": 0, "angle_from_the_leaving_atom": 103}], "highest_filled_eV": -10.159, "lowest_empty_eV": 0.676}, "etchant_with_its_waters": {"molecules": "HF + 3 H₂O", "highest_filled_eV": -11.694}}, "mechanism": "associative: the centre takes a new group, and the bond breaks afterwards", "lowest_path_found": [{"point": "the reactants' complex", "molecules": "Si₂H₅O₃F + HF + 3 H₂O", "free_energy_at_25_C_kJ_per_mol": {"ωB97M-V": 21.5, "PBE0-D3(BJ)": 15.4, "r²SCAN-D4": 14.6, "LC-ωPBE-D3(BJ)": 20.4, "CCSD(T)": 24.6, "ωB97M-V in C-PCM": 22.0}, "energy_without_thermal_terms_by_ωB97M-V_kJ_per_mol": -34.1, "centre": "Si2", "centre's_charge": 1.51, "centre's_neighbours": [{"atoms": "Si2–Si5", "group": "SiH₂(F), which leaves", "length_ang": 2.344, "bond_order": 0.88, "charge": 0.85}, {"atoms": "Si2–O1", "group": "OH", "length_ang": 1.63, "bond_order": 0.79, "charge": -0.93, "hydrogen_bonds_accepted": 0, "angle_from_the_leaving_atom": 108}, {"atoms": "Si2–O3", "group": "OH", "length_ang": 1.633, "bond_order": 0.79, "charge": -0.93, "hydrogen_bonds_accepted": 0, "angle_from_the_leaving_atom": 106}, {"atoms": "Si2–O4", "group": "OH", "length_ang": 1.665, "bond_order": 0.69, "charge": -0.89, "hydrogen_bonds_accepted": 1, "angle_from_the_leaving_atom": 111}]}, {"point": "saddle 1", "what": "Between the two ends of its descents, Si2–F7 forms, H17 moves from F7 to O8 and H18 moves from O8 to O9.", "unstable_mode_per_cm": "271i", "that_mode_mostly_changes": ["O9–H18", "O8–H18"], "free_energy_at_25_C_kJ_per_mol": {"ωB97M-V": 40.8, "PBE0-D3(BJ)": 41.6, "r²SCAN-D4": 33.4, "LC-ωPBE-D3(BJ)": 42.7, "CCSD(T)": 54.0, "ωB97M-V in C-PCM": 53.2}, "energy_without_thermal_terms_by_ωB97M-V_kJ_per_mol": -15.4, "centre": "Si2", "centre's_charge": 1.54, "centre's_neighbours": [{"atoms": "Si2–Si5", "group": "SiH₂(F), which leaves", "length_ang": 2.331, "bond_order": 0.85, "charge": 0.77}, {"atoms": "Si2–O1", "group": "OH", "length_ang": 1.718, "bond_order": 0.61, "charge": -0.96, "hydrogen_bonds_accepted": 0, "angle_from_the_leaving_atom": 102}, {"atoms": "Si2–O3", "group": "OH", "length_ang": 1.687, "bond_order": 0.67, "charge": -0.88, "hydrogen_bonds_accepted": 1, "angle_from_the_leaving_atom": 117}, {"atoms": "Si2–O4", "group": "OH", "length_ang": 1.673, "bond_order": 0.71, "charge": -0.92, "hydrogen_bonds_accepted": 0, "angle_from_the_leaving_atom": 120}, {"atoms": "Si2–F7", "group": "F", "length_ang": 1.934, "bond_order": 0.31, "charge": -0.62, "hydrogen_bonds_accepted": 1, "angle_from_the_leaving_atom": 77}], "other_changing_bonds": [{"atoms": "F7–H17", "length_ang": 1.491, "bond_order": 0.16}, {"atoms": "O8–H18", "length_ang": 1.155, "bond_order": 0.47}, {"atoms": "O9–H18", "length_ang": 1.267, "bond_order": 0.37}], "other_imaginary_modes_counted_as_real_per_cm": ["21i"]}, {"point": "intermediate 1", "what": "an adduct", "molecules": "Si₂H₅O₃F₂⁻ + H₃O⁺ + 2 H₂O", "free_energy_at_25_C_kJ_per_mol": {"ωB97M-V": 29.5, "PBE0-D3(BJ)": 28.9, "r²SCAN-D4": 20.8, "LC-ωPBE-D3(BJ)": 32.6, "CCSD(T)": 37.9, "ωB97M-V in C-PCM": 32.9}, "energy_without_thermal_terms_by_ωB97M-V_kJ_per_mol": -42.8, "centre": "Si2", "centre's_charge": 1.54, "centre's_neighbours": [{"atoms": "Si2–Si5", "group": "SiH₂(F), which leaves", "length_ang": 2.342, "bond_order": 0.85, "charge": 0.78}, {"atoms": "Si2–O1", "group": "OH", "length_ang": 1.779, "bond_order": 0.53, "charge": -0.85, "hydrogen_bonds_accepted": 1, "angle_from_the_leaving_atom": 96}, {"atoms": "Si2–O3", "group": "OH", "length_ang": 1.687, "bond_order": 0.68, "charge": -0.87, "hydrogen_bonds_accepted": 1, "angle_from_the_leaving_atom": 122}, {"atoms": "Si2–O4", "group": "OH", "length_ang": 1.692, "bond_order": 0.67, "charge": -0.88, "hydrogen_bonds_accepted": 1, "angle_from_the_leaving_atom": 121}, {"atoms": "Si2–F7", "group": "F", "length_ang": 1.777, "bond_order": 0.43, "charge": -0.66, "hydrogen_bonds_accepted": 0, "angle_from_the_leaving_atom": 82}]}, {"point": "saddle 2", "what": "Between the two ends of its descents, Si2–Si5 breaks.", "unstable_mode_per_cm": "122i", "that_mode_mostly_changes": ["Si2–Si5"], "free_energy_at_25_C_kJ_per_mol": {"ωB97M-V": 74.0, "PBE0-D3(BJ)": 79.8, "r²SCAN-D4": 74.5, "LC-ωPBE-D3(BJ)": 96.1, "CCSD(T)": 88.5, "ωB97M-V in C-PCM": 85.1}, "energy_without_thermal_terms_by_ωB97M-V_kJ_per_mol": 6.0, "centre": "Si2", "centre's_charge": 1.9, "centre's_neighbours": [{"atoms": "Si2–Si5", "group": "SiH₂(F), which leaves", "length_ang": 3.143, "bond_order": 0.25, "charge": 0.27}, {"atoms": "Si2–O1", "group": "OH", "length_ang": 1.656, "bond_order": 0.71, "charge": -0.87, "hydrogen_bonds_accepted": 1, "angle_from_the_leaving_atom": 78}, {"atoms": "Si2–O3", "group": "OH", "length_ang": 1.636, "bond_order": 0.77, "charge": -0.9, "hydrogen_bonds_accepted": 0, "angle_from_the_leaving_atom": 85}, {"atoms": "Si2–O4", "group": "OH", "length_ang": 1.652, "bond_order": 0.71, "charge": -0.88, "hydrogen_bonds_accepted": 1, "angle_from_the_leaving_atom": 83}, {"atoms": "Si2–F7", "group": "F", "length_ang": 1.627, "bond_order": 0.58, "charge": -0.61, "hydrogen_bonds_accepted": 0, "angle_from_the_leaving_atom": 174}]}, {"point": "intermediate 2", "what": "an intermediate with the bond broken and a new group on the centre", "molecules": "SiH₃O₃F + SiH₂F⁻ + H₃O⁺ + 2 H₂O", "free_energy_at_25_C_kJ_per_mol": {"ωB97M-V": 48.2, "PBE0-D3(BJ)": 52.4, "r²SCAN-D4": 46.7, "LC-ωPBE-D3(BJ)": 69.6, "CCSD(T)": 61.7, "ωB97M-V in C-PCM": 59.1}, "energy_without_thermal_terms_by_ωB97M-V_kJ_per_mol": -7.6, "centre": "Si2", "centre's_charge": 2.0, "centre's_neighbours": [{"atoms": "Si2–Si5", "group": "SiH₂(F), which leaves", "length_ang": 4.225, "bond_order": 0, "charge": 0.28}, {"atoms": "Si2–O1", "group": "OH", "length_ang": 1.617, "bond_order": 0.79, "charge": -0.93, "hydrogen_bonds_accepted": 0, "angle_from_the_leaving_atom": 113}, {"atoms": "Si2–O3", "group": "OH", "length_ang": 1.609, "bond_order": 0.82, "charge": -0.95, "hydrogen_bonds_accepted": 0, "angle_from_the_leaving_atom": 42}, {"atoms": "Si2–O4", "group": "OH", "length_ang": 1.644, "bond_order": 0.71, "charge": -0.89, "hydrogen_bonds_accepted": 1, "angle_from_the_leaving_atom": 76}, {"atoms": "Si2–F7", "group": "F", "length_ang": 1.612, "bond_order": 0.62, "charge": -0.59, "hydrogen_bonds_accepted": 0, "angle_from_the_leaving_atom": 139}]}, {"point": "saddle 3", "what": "Between the two ends of its descents, H12 moves from O3 to Si5, H17 moves from O8 to O10 and H22 moves from O10 to O3.", "unstable_mode_per_cm": "753i", "that_mode_mostly_changes": ["Si5–H12", "O3–H12"], "free_energy_at_25_C_kJ_per_mol": {"ωB97M-V": 49.5, "PBE0-D3(BJ)": 50.2, "r²SCAN-D4": 39.1, "LC-ωPBE-D3(BJ)": 67.3, "CCSD(T)": 62.9, "ωB97M-V in C-PCM": 60.2}, "energy_without_thermal_terms_by_ωB97M-V_kJ_per_mol": -0.8, "centre": "Si2", "centre's_charge": 1.98, "centre's_neighbours": [{"atoms": "Si2–Si5", "group": "SiH₂(F), which leaves", "length_ang": 4.089, "bond_order": 0, "charge": 0.43}, {"atoms": "Si2–O1", "group": "OH", "length_ang": 1.636, "bond_order": 0.75, "charge": -0.92, "hydrogen_bonds_accepted": 0, "angle_from_the_leaving_atom": 144}, {"atoms": "Si2–O3", "group": "OH", "length_ang": 1.607, "bond_order": 0.82, "charge": -0.96, "hydrogen_bonds_accepted": 1, "angle_from_the_leaving_atom": 41}, {"atoms": "Si2–O4", "group": "OH", "length_ang": 1.627, "bond_order": 0.77, "charge": -0.93, "hydrogen_bonds_accepted": 0, "angle_from_the_leaving_atom": 79}, {"atoms": "Si2–F7", "group": "F", "length_ang": 1.618, "bond_order": 0.61, "charge": -0.6, "hydrogen_bonds_accepted": 0, "angle_from_the_leaving_atom": 102}], "other_changing_bonds": [{"atoms": "O3–H12", "length_ang": 1.15, "bond_order": 0.46}, {"atoms": "Si5–H12", "length_ang": 1.925, "bond_order": 0.44}, {"atoms": "O8–H17", "length_ang": 1.061, "bond_order": 0.59}, {"atoms": "O10–H17", "length_ang": 1.44, "bond_order": 0.24}]}, {"point": "the products' complex", "molecules": "SiH₃O₃F + SiH₃F + 3 H₂O", "free_energy_at_25_C_kJ_per_mol": {"ωB97M-V": -126.7, "PBE0-D3(BJ)": -104.8, "r²SCAN-D4": -119.2, "LC-ωPBE-D3(BJ)": -110.6, "CCSD(T)": -123.3, "ωB97M-V in C-PCM": -127.2}, "energy_without_thermal_terms_by_ωB97M-V_kJ_per_mol": -181.0, "centre": "Si2", "centre's_charge": 2.0, "centre's_neighbours": [{"atoms": "Si2–Si5", "group": "SiH₃(F), which leaves", "length_ang": 3.703, "bond_order": 0, "charge": 1.08}, {"atoms": "Si2–O1", "group": "OH", "length_ang": 1.625, "bond_order": 0.75, "charge": -0.9, "hydrogen_bonds_accepted": 0}, {"atoms": "Si2–O3", "group": "OH", "length_ang": 1.61, "bond_order": 0.81, "charge": -0.94, "hydrogen_bonds_accepted": 0}, {"atoms": "Si2–O4", "group": "OH", "length_ang": 1.625, "bond_order": 0.77, "charge": -0.91, "hydrogen_bonds_accepted": 0}, {"atoms": "Si2–F7", "group": "F", "length_ang": 1.617, "bond_order": 0.61, "charge": -0.59, "hydrogen_bonds_accepted": 0}]}], "barrier": {"at_25_C_kJ_per_mol": {"ωB97M-V": 74.0, "PBE0-D3(BJ)": 79.8, "r²SCAN-D4": 74.5, "LC-ωPBE-D3(BJ)": 96.1, "CCSD(T)": 88.5, "ωB97M-V in C-PCM": 85.1}, "range_over_the_methods_kJ_per_mol": 22.1, "that_range_as_percent_of_ωB97M-V's_barrier": 30, "by_ωB97M-V_it_runs": "from the separate reactants to saddle 2", "its_parts_by_ωB97M-V_kJ_per_mol": {"energy_in_a_vacuum": 10.2, "the_continuum": -4.2, "zero_point_energy": 13.7, "thermal_enthalpy": -3.2, "minus_T_times_entropy": 57.6}, "the_same_rise_by_the_structures'_B3LYP-D4_kJ_per_mol": 87.1}, "rates": [{"celsius": 25, "barrier_by_ωB97M-V_kJ_per_mol": 74.0, "log10_of_the_rate_per_second_with_1_mol_per_L_of_etchant": {"ωB97M-V": -0.2, "PBE0-D3(BJ)": -1.2, "r²SCAN-D4": -0.3, "LC-ωPBE-D3(BJ)": -4.0, "CCSD(T)": -2.7, "ωB97M-V in C-PCM": -2.1}, "log10_of_the_dilute_rate_constant_from_the_separate_reactants_by_ωB97M-V_L_per_mol_s": -0.2}, {"celsius": 80, "barrier_by_ωB97M-V_kJ_per_mol": 84.9, "log10_of_the_rate_per_second_with_1_mol_per_L_of_etchant": {"ωB97M-V": 0.3, "PBE0-D3(BJ)": -0.5, "r²SCAN-D4": 0.2, "LC-ωPBE-D3(BJ)": -3.0, "CCSD(T)": -1.8, "ωB97M-V in C-PCM": -1.3}}], "another_path": {"mechanism": "associative: the centre takes a new group, and the bond breaks afterwards", "points": ["the reactants' complex", "saddle 1", "intermediate 1", {"point": "saddle 4", "what": "Between the two ends of its descents, Si2–Si5 breaks, H13 moves from O4 to Si5, H17 moves from O8 to O4 and H19 moves from O9 to O8.", "unstable_mode_per_cm": "110i", "that_mode_mostly_changes": ["Si2–Si5"], "free_energy_at_25_C_kJ_per_mol": {"ωB97M-V": 74.2, "PBE0-D3(BJ)": 79.1, "r²SCAN-D4": 73.7, "LC-ωPBE-D3(BJ)": 94.6, "CCSD(T)": 89.5, "ωB97M-V in C-PCM": 81.7}, "energy_without_thermal_terms_by_ωB97M-V_kJ_per_mol": 13.7, "centre": "Si2", "centre's_charge": 1.91, "centre's_neighbours": [{"atoms": "Si2–Si5", "group": "SiH₂(F), which leaves", "length_ang": 3.191, "bond_order": 0.22, "charge": 0.26}, {"atoms": "Si2–O1", "group": "OH", "length_ang": 1.629, "bond_order": 0.78, "charge": -0.91, "hydrogen_bonds_accepted": 0, "angle_from_the_leaving_atom": 77}, {"atoms": "Si2–O3", "group": "OH", "length_ang": 1.65, "bond_order": 0.71, "charge": -0.88, "hydrogen_bonds_accepted": 1, "angle_from_the_leaving_atom": 83}, {"atoms": "Si2–O4", "group": "OH", "length_ang": 1.65, "bond_order": 0.71, "charge": -0.88, "hydrogen_bonds_accepted": 1, "angle_from_the_leaving_atom": 83}, {"atoms": "Si2–F7", "group": "F", "length_ang": 1.623, "bond_order": 0.58, "charge": -0.61, "hydrogen_bonds_accepted": 0, "angle_from_the_leaving_atom": 177}], "other_changing_bonds": [{"atoms": "O8–H19", "length_ang": 1.458, "bond_order": 0.23}, {"atoms": "O9–H19", "length_ang": 1.053, "bond_order": 0.6}]}, "the products' complex"], "barrier_at_25_C_kJ_per_mol": {"ωB97M-V": 74.2, "PBE0-D3(BJ)": 79.1, "r²SCAN-D4": 73.7, "LC-ωPBE-D3(BJ)": 94.6, "CCSD(T)": 89.5, "ωB97M-V in C-PCM": 81.7}}, "other_minima": [{"point": "intermediate 3", "what": "an adduct", "molecules": "Si₂H₆O₃F₂ + 3 H₂O", "free_energy_at_25_C_kJ_per_mol": {"ωB97M-V": 9.7, "PBE0-D3(BJ)": 14.7, "r²SCAN-D4": 8.7, "LC-ωPBE-D3(BJ)": 13.5, "CCSD(T)": 14.8, "ωB97M-V in C-PCM": 14.0}, "energy_without_thermal_terms_by_ωB97M-V_kJ_per_mol": -55.5, "centre": "Si2", "centre's_charge": 1.55, "centre's_neighbours": [{"atoms": "Si2–Si5", "group": "SiH₂(F), which leaves", "length_ang": 2.34, "bond_order": 0.85, "charge": 0.78}, {"atoms": "Si2–O1", "group": "OH₂", "length_ang": 1.897, "bond_order": 0.39, "charge": -0.73, "hydrogen_bonds_accepted": 0, "angle_from_the_leaving_atom": 94}, {"atoms": "Si2–O3", "group": "OH", "length_ang": 1.678, "bond_order": 0.69, "charge": -0.88, "hydrogen_bonds_accepted": 1, "angle_from_the_leaving_atom": 119}, {"atoms": "Si2–O4", "group": "OH", "length_ang": 1.666, "bond_order": 0.72, "charge": -0.91, "hydrogen_bonds_accepted": 0, "angle_from_the_leaving_atom": 121}, {"atoms": "Si2–F7", "group": "F", "length_ang": 1.731, "bond_order": 0.48, "charge": -0.65, "hydrogen_bonds_accepted": 0, "angle_from_the_leaving_atom": 87}]}], "net_reaction": {"about": "That bond's reaction with the neutral reagent, between separate molecules in the continuum with no explicit water, each at 1 mol/L but for water, which is pure. Against eight measured equilibria, ωB97M-V's net reactions are 28 kJ/mol (109%) too favourable for the four in which HF replaces a borate's OH, and 6 (47%) off on average for the rest. Against the NBS tables (Wagman et al., J. Phys. Chem. Ref. Data 11, Suppl. 2, 1982), ωB97M-V in SMD hydrates a lone HF 14 kJ/mol (43%) too weakly, and a water 4 kJ/mol (16%) too strongly, which by itself makes the side with HF too high.", "smiles": "F + O[Si](O)(O)[SiH2]F >> F[SiH3] + O[Si](O)(O)F", "free_energy_at_25_C_kJ_per_mol": {"ωB97M-V": -171.8, "PBE0-D3(BJ)": -150.7, "r²SCAN-D4": -168.4, "LC-ωPBE-D3(BJ)": -156.5, "CCSD(T)": -170.0, "ωB97M-V in C-PCM": -172.9}, "energy_without_thermal_terms_by_ωB97M-V_kJ_per_mol": -164.0}, "other_saddles_or_held_points": {"about": "These are the structures' own B3LYP-D4 energies, with no thermal terms, above the reactants' complex. None is on the paths above.", "list": [{"between": ["the reactants' complex", "intermediate 3"], "is_a_saddle": true, "energy_kJ_per_mol": 46.1, "changing_bonds_ang": ["Si–F 2.13", "F–H 1.29", "O–H 1.51", "O–H 1.09", "O–H 1.04"]}, {"between": ["intermediate 3", "intermediate 2"], "is_a_saddle": true, "energy_kJ_per_mol": 79.2, "changing_bonds_ang": ["O–H 1.54", "Si–Si 3.18", "O–H 1.03"]}]}, "starts_in_the_search": 8454, "series": ["Si(OH)₃ bound to a substituted Si, in which what changes is the group that leaves", "Si(OH)₃–SiH₂F with each etchant"], "structures_ang": {"the separate cluster": ["O 0.742 -1.459 -1.174", "Si 0.219 -0.601 0.128", "O -0.886 -1.644 0.756", "O 1.424 -0.220 1.176", "Si -0.684 1.492 -0.430", "F -1.944 1.254 -1.452", "H 1.444 -1.086 -1.727", "H -1.352 -1.399 1.570", "H 1.987 -0.911 1.560", "H -1.230 2.214 0.743", "H 0.280 2.358 -1.150"], "the reactants' complex": ["O -0.614 0.367 -1.341", "Si -1.043 0.854 0.155", "O -1.487 -0.352 1.162", "O 0.282 1.671 0.743", "Si -2.907 2.265 -0.030", "F -2.587 3.398 -1.173", "F 0.355 -1.959 2.151", "O 1.978 -1.920 0.442", "O 2.818 0.605 0.409", "O 0.473 -2.079 -1.827", "H -0.227 -0.528 -1.516", "H -0.816 -0.963 1.563", "H 0.231 2.050 1.636", "H -4.129 1.556 -0.481", "H -3.198 3.010 1.219", "H 1.124 -1.951 1.364", "H 2.348 -0.989 0.404", "H 1.484 -2.041 -0.408", "H 1.953 1.071 0.482", "H 3.187 0.885 -0.444", "H -0.172 -2.804 -1.838", "H 0.947 -2.145 -2.672"], "saddle 1": ["O 0.261 -1.880 -2.578", "Si 0.859 -0.750 -1.430", "O 0.507 -1.743 -0.112", "O 2.426 -0.729 -2.016", "Si -0.525 1.092 -1.783", "F -1.628 0.864 -2.993", "F 1.469 0.518 -0.104", "O 1.047 1.092 2.300", "O -1.355 0.992 2.584", "O -1.827 -1.208 1.267", "H 0.422 -1.656 -3.505", "H 0.285 -2.645 -0.392", "H 3.012 -0.123 -1.539", "H 0.219 2.314 -2.190", "H -1.346 1.436 -0.593", "H 1.396 1.984 2.465", "H 1.240 0.862 1.329", "H -0.099 1.093 2.443", "H -1.605 0.144 2.089", "H -1.788 1.722 2.110", "H -1.993 -1.969 1.844", "H -0.977 -1.410 0.804"], "intermediate 1": ["O 1.223 0.213 0.358", "Si 0.020 0.862 -0.780", "O -0.148 -0.684 -1.433", "O -1.032 1.285 0.476", "Si 1.421 2.463 -1.759", "F 2.921 2.542 -1.071", "F -1.136 1.497 -1.971", "O -0.001 -3.115 -0.202", "O -1.557 -0.388 2.572", "O 0.564 -1.672 1.856", "H 1.681 0.887 0.883", "H -0.772 -0.713 -2.173", "H -1.835 1.732 0.169", "H 1.679 2.184 -3.197", "H 0.890 3.849 -1.659", "H 0.908 -0.869 1.250", "H -0.876 -3.533 -0.219", "H -0.092 -2.283 -0.734", "H -1.455 0.254 1.823", "H -2.400 -0.840 2.415", "H 0.305 -2.372 1.161", "H -0.308 -1.299 2.233"], "saddle 2": ["O 1.014 0.681 0.982", "Si 1.001 -0.908 1.450", "O 2.430 -1.682 1.640", "O -0.346 -1.777 1.051", "Si 1.588 -1.113 -1.631", "F 1.458 0.628 -1.770", "F 0.636 -0.658 3.015", "O -0.994 1.903 -1.957", "O -1.383 1.808 0.558", "O -2.731 -0.302 1.014", "H 1.321 0.875 0.075", "H 2.842 -1.958 0.806", "H -0.313 -2.164 0.161", "H 2.852 -1.299 -2.448", "H 0.588 -1.490 -2.707", "H -0.481 1.497 0.860", "H -0.915 2.800 -2.320", "H -1.287 1.895 -0.470", "H -2.011 1.005 0.749", "H -1.983 -0.936 1.105", "H -0.101 1.505 -2.036", "H -3.186 -0.311 1.872"], "intermediate 2": ["O 2.318 0.656 0.368", "Si 2.080 -0.579 -0.649", "O 1.297 -0.235 -2.012", "O 1.386 -1.798 0.208", "Si -1.869 -0.787 -2.137", "F -2.681 -0.067 -0.758", "F 3.562 -1.061 -1.061", "O 0.344 2.523 0.568", "O -1.472 0.811 1.340", "O -0.258 -1.166 2.300", "H 1.631 1.362 0.445", "H 0.277 -0.410 -2.073", "H 1.089 -2.597 -0.256", "H -2.480 -2.176 -2.005", "H -2.832 -0.275 -3.200", "H -1.951 0.481 0.525", "H 0.503 3.245 1.199", "H 0.140 2.956 -0.278", "H -0.794 1.500 1.039", "H -0.953 -0.001 1.759", "H 0.383 -1.454 1.606", "H 0.279 -0.931 3.074"], "saddle 3": ["O -1.787 -0.136 2.610", "Si -1.893 0.460 1.090", "O -1.600 -0.758 0.084", "O -0.995 1.796 0.856", "Si -0.666 -0.110 -2.768", "F 1.062 -0.043 -2.635", "F -3.398 1.014 0.875", "O 2.145 -0.607 -0.318", "O 1.731 1.522 1.135", "O 0.544 -2.281 0.621", "H -1.881 0.474 3.358", "H -1.330 -0.512 -1.006", "H -0.016 1.728 0.957", "H -0.894 1.219 -3.453", "H -0.766 -1.023 -3.970", "H 2.230 2.299 0.831", "H 1.501 -1.352 0.077", "H 1.799 -0.382 -1.224", "H 1.987 1.402 2.066", "H 2.030 0.224 0.253", "H 0.522 -3.109 0.116", "H -0.325 -1.826 0.446"], "the products' complex": ["O 0.703 -0.848 -0.622", "Si 1.911 0.034 0.014", "O 1.658 0.547 1.519", "O 3.299 -0.810 0.076", "Si -0.760 -2.375 0.899", "F -1.685 -3.354 1.855", "F 2.103 1.304 -0.968", "O -1.320 2.512 -0.503", "O -0.651 1.713 2.012", "O -1.101 0.294 -2.201", "H 0.055 -0.430 -1.254", "H 0.781 0.985 1.743", "H 3.609 -1.276 -0.715", "H -0.938 -2.940 -0.451", "H 0.595 -2.529 1.458", "H -0.672 3.164 -0.812", "H -1.247 1.763 -1.135", "H -0.939 2.006 1.108", "H -1.359 -1.043 1.090", "H -1.298 1.041 2.276", "H -0.824 0.469 -3.115", "H -1.918 -0.226 -2.275"], "saddle 4": ["O 2.342 -0.665 -1.707", "Si 1.180 -0.254 -0.641", "O 0.366 -1.461 0.136", "O 0.345 1.147 -0.893", "Si -0.484 -1.270 -3.167", "F 1.040 -1.584 -3.935", "F 2.107 0.243 0.595", "O -0.221 2.691 1.294", "O -1.168 1.167 3.050", "O -0.347 -1.175 2.752", "H 2.073 -1.021 -2.577", "H -0.326 -1.871 -0.411", "H -0.355 1.064 -1.563", "H -1.137 -0.464 -4.279", "H -1.168 -2.594 -3.465", "H -2.138 1.146 2.971", "H -0.046 2.191 0.459", "H -0.839 3.401 1.055", "H -0.793 1.801 2.297", "H -0.807 0.181 2.915", "H -0.062 -1.322 1.816", "H 0.435 -1.351 3.299"], "intermediate 3": ["O 0.396 0.881 -0.606", "Si 0.462 0.393 1.226", "O -1.019 1.166 1.383", "O 1.867 1.287 1.280", "Si 0.518 -1.906 0.795", "F 0.466 -2.269 -0.811", "F 0.526 -0.018 2.907", "O -3.289 0.519 -0.080", "O 2.636 0.455 -1.940", "O -1.538 -0.119 -2.046", "H 1.253 0.733 -1.110", "H -1.357 1.149 2.292", "H 2.311 1.268 2.141", "H 1.765 -2.541 1.296", "H -0.640 -2.621 1.391", "H -0.350 0.498 -1.177", "H -3.804 1.320 -0.262", "H -2.525 0.821 0.466", "H 2.632 -0.442 -2.310", "H 3.399 0.470 -1.341", "H -1.415 -1.081 -2.068", "H -2.294 0.038 -1.424"]}, "run_times": ["search by a learned potential (OrbMol-v2) plus a model of solvation, 3 runs (11 to 22 atoms): 45 to 1,275 s each on 16 vCPUs (AMD EPYC).", "convergence of saddles, with the descents to their ends, by B3LYP-D4 in C-PCM water, in PySCF, 6 runs (22 atoms): 260 to 927 s each on 8 vCPUs (AMD EPYC, Intel Xeon).", "relaxation of the lowest candidates by B3LYP-D4 in C-PCM water, in PySCF, 5 runs (22 atoms): 180 to 771 s each on 8 vCPUs (AMD EPYC, Intel Xeon).", "vibrations by B3LYP-D4 in C-PCM water, in PySCF, 9 runs (22 atoms): 326 to 754 s each on 16 vCPUs (AMD EPYC, Intel Xeon).", "def2-TZVPD single points in PySCF, in four functionals in SMD water, and in ωB97M-V also in C-PCM and a vacuum, 16 runs (2 to 22 atoms): 11 to 651 s each on 4 vCPUs (AMD EPYC, Intel Xeon).", "relaxation of the lowest candidates by B3LYP-D4 in C-PCM water, in PySCF, 5 runs (2 to 11 atoms): 12 to 146 s each on 4 vCPUs (AMD EPYC).", "vibrations by B3LYP-D4 in C-PCM water, in PySCF, 5 runs (2 to 11 atoms): 7 to 177 s each on 4 vCPUs (AMD EPYC).", "search by a learned potential (OrbMol-v2) plus a model of solvation, 3 runs (2 to 8 atoms): 11 to 142 s each on 4 vCPUs (AMD EPYC)."]}